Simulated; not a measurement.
{"formula": "Sr2MgSi2O7", "space_group": "P-42_1m", "property": "elastic stiffness", "method": {"name": "r²SCAN, from the stresses under strains of about 1% with the atoms relaxed, at 0 K", "program": "dft", "known_error": "In our tests of r²SCAN on semiconductors and insulators without moments, the bulk modulus was typically 6% from the measured one (167 crystals), and the shear modulus 4%, mostly too high (57)."}, "notes": ["The constants are the independent ones, in Voigt's notation, with x along a and y in the plane of a and b.", "The first three moduli are a polycrystal's, as Hill's means of Reuss's and Voigt's bounds, and they give the sound speeds and the Debye temperature. The hydrostatic bulk modulus is a single crystal's, in the limit of zero pressure. The minimum conductivity is Cahill's estimate of what vibrations alone would carry in the same solid fully disordered, at high temperature, and isn't the crystal's.", "An elastically stable crystal can still have unstable vibrations.", "The remaining notes are on the crystal's structure and ground state.", "The gap in r²SCAN is typically 20 to 30% too narrow, by our tests."], "caution": "The crystal's structure or ground state is in some doubt; see the notes after the results.", "structure": {"cell": {"a": 8.013, "c": 5.163}, "sites": [["Sr", "4e", 0.1653, 0.6653, 0.492], ["Mg", "2a", 0, 0, 0], ["Si", "4e", 0.3613, 0.8613, 0.0561], ["O", "2c", 0, 0.5, 0.8369], ["O", "4e", 0.3601, 0.8601, 0.7454], ["O", "8f", 0.0794, 0.1899, 0.8019]], "relaxed_in": "r²SCAN", "starting_structure": "a measured one from the Crystallography Open Database"}, "values": {"bulk_modulus_GPa": 94.7, "shear_modulus_GPa": 47.9, "young_modulus_GPa": 123, "poisson_ratio": 0.28, "elastically_stable": true, "elastic_constants_GPa": {"C11": 162, "C12": 72.3, "C13": 58.9, "C33": 151, "C44": 43.7, "C66": 59.2}, "density_g_per_cm3": 3.68, "hydrostatic_bulk_modulus_GPa": 94.5, "bulk_modulus_bounds_GPa": [94.5, 94.9], "shear_modulus_bounds_GPa": [47.5, 48.3], "universal_anisotropy_index": 0.08, "bulk_over_shear_modulus": 1.98, "young_moduli_along_x_y_z_GPa": [121, 121, 121], "linear_compressibilities_along_x_y_z_per_TPa": [3.24, 3.24, 4.1], "longitudinal_sound_speed_km_per_s": 6.56, "transverse_sound_speed_km_per_s": 3.61, "mean_sound_speed_km_per_s": 4.02, "debye_temperature_K": 499, "minimum_lattice_thermal_conductivity_W_per_m_K": 1.3}, "measured": ["Measured: bulk modulus 107 GPa (high-pressure synchrotron X-ray diffraction)."], "ground_state": {"method": "r²SCAN", "program": "dft", "energy_above_hull_meV_per_atom": 0, "magnetic_order": "none"}, "notes_on_the_results": {"notes": ["The remaining notes are on the crystal's structure and ground state.", "Learned potentials relaxed some other structures of this formula and put them higher, and DFT didn't calculate them, so one may still be lower."]}, "run_times": {"this_property": ["r²SCAN relaxation in a fixed cell for the elastic constants, 5 runs (24 atoms, 54 k-points): from 14 s (3 steps) to 25 s (5 steps) on 16 vCPUs (AMD EPYC), summing to 1.8 min."]}}